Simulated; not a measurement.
{"series": "Ir on Ge's site in different crystals", "what_changes": "the host, in order of its band gap", "about": "These values are gathered from the members' own records, and the series may have further members that aren't given here. A pair of members is compared in the methods that have both. The methods disagree on it if two put it in opposite orders, each by more than any stated margin, and it's otherwise too close to tell if one is within that margin. Signs are counted likewise. A percentage is null where the mean size is within the margin. Agreement between methods doesn't show that they're right.", "quantities": [{"quantity": "the donor level, at which it stops being positive, in eV below the conduction-band bottom", "methods_and_checks": ["Each member is one guest atom in a supercell at one k-point, corrected for the cell's size, and usually by a larger cell in r²SCAN, which in narrow gaps has four. With VASP its structures were searched for in PBEsol and relaxed in r²SCAN, with rVV10 where that is named. The hybrids HSE06 and DD-RSH-CAM, in our DFT code, start mainly from those and from each other's, and r²SCAN's levels are set against HSE06's band edges, so the three aren't independent. Spin–orbit coupling is left out. Where an element has several sites, members may be on different ones. A value that isn't settled is left out, and the members' own records have further doubts. On 104 measured levels r²SCAN was 14% of the gap off on average, which passed our mark. It missed on 3d metals on a site and in Ge. On 105 measured levels HSE06 was 13% of the gap off on average, which passed our mark. It missed on 3d metals on a site, on interstitials and in Ge. On 98 measured levels DD-RSH-CAM was 16% of the gap off on average, which passed our mark. It missed on 3d metals on a site, on interstitials, in Ge, on single acceptors, on interstitial hydrogen and on 3d metals. The tests of the method as it's run here weren't blind: the calculation, and our rules for which values count, were refined after results on those cases had been seen, though nothing was fitted to them. In earlier blind tests against measurement, all three passed our mark on hydrogen and missed it on single donors, and r²SCAN passed it on 3d metals and missed it on single acceptors. A level in the gap is never negative, so the tally of signs says nothing here."], "members": [{"member": "Ge (Fd-3m)"}, {"member": "GeTe (R3m)", "note": "It is (+1/−3) in each method.", "r²SCAN+rVV10": 0.39, "HSE06": 0.39, "DD-RSH-CAM": 0.31}, {"member": "GeSi3 (P-4m2)", "r²SCAN": 0.42, "HSE06": 0.47, "DD-RSH-CAM": 0.42}, {"member": "GeSi (F-43m)", "r²SCAN": 0.74, "HSE06": 0.79, "DD-RSH-CAM": 0.7}, {"member": "Ge4Se3S (P-1)", "r²SCAN+rVV10": 0.89, "HSE06": 0.78, "DD-RSH-CAM": 0.76}, {"member": "Ge4SeS3 (P-1)", "r²SCAN+rVV10": 1.01, "HSE06": 0.92, "DD-RSH-CAM": 0.87}, {"member": "GeSe2 (I-42d)", "note": "HSE06 isn't given the part of the larger supercell's change that it has already gained.", "r²SCAN+rVV10": 1.66, "HSE06": 1.83, "DD-RSH-CAM": 2.11}, {"member": "GeO2 (P4_2/mnm)", "note": "It has no larger supercell.", "r²SCAN": 2.05, "HSE06": 2.34, "DD-RSH-CAM": 3.06}]}, {"quantity": "the acceptor level, at which it turns negative, in eV above the valence-band top", "methods_and_checks": ["Each member is one guest atom in a supercell at one k-point, corrected for the cell's size, and usually by a larger cell in r²SCAN, which in narrow gaps has four. With VASP its structures were searched for in PBEsol and relaxed in r²SCAN, with rVV10 where that is named. The hybrids HSE06 and DD-RSH-CAM, in our DFT code, start mainly from those and from each other's, and r²SCAN's levels are set against HSE06's band edges, so the three aren't independent. Spin–orbit coupling is left out. Where an element has several sites, members may be on different ones. A value that isn't settled is left out, and the members' own records have further doubts. On 104 measured levels r²SCAN was 14% of the gap off on average, which passed our mark. It missed on 3d metals on a site and in Ge. On 105 measured levels HSE06 was 13% of the gap off on average, which passed our mark. It missed on 3d metals on a site, on interstitials and in Ge. On 98 measured levels DD-RSH-CAM was 16% of the gap off on average, which passed our mark. It missed on 3d metals on a site, on interstitials, in Ge, on single acceptors, on interstitial hydrogen and on 3d metals. The tests of the method as it's run here weren't blind: the calculation, and our rules for which values count, were refined after results on those cases had been seen, though nothing was fitted to them. In earlier blind tests against measurement, all three passed our mark on hydrogen and missed it on single donors, and r²SCAN passed it on 3d metals and missed it on single acceptors. A level in the gap is never negative, so the tally of signs says nothing here."], "members": [{"member": "Ge (Fd-3m)", "r²SCAN": 0.44, "HSE06": 0.4, "DD-RSH-CAM": 0.35}, {"member": "GeTe (R3m)", "note": "It is (+1/−3) in each method.", "r²SCAN+rVV10": 0.33, "HSE06": 0.33, "DD-RSH-CAM": 0.22}, {"member": "GeSi3 (P-4m2)", "r²SCAN": 0.84, "HSE06": 0.76, "DD-RSH-CAM": 0.74}, {"member": "GeSi (F-43m)", "r²SCAN": 0.79, "HSE06": 0.71, "DD-RSH-CAM": 0.69}, {"member": "Ge4Se3S (P-1)", "r²SCAN+rVV10": 0.72, "HSE06": 0.79, "DD-RSH-CAM": 0.8}, {"member": "Ge4SeS3 (P-1)", "r²SCAN+rVV10": 0.75, "HSE06": 0.79, "DD-RSH-CAM": 0.81}, {"member": "GeSe2 (I-42d)", "note": "HSE06 isn't given the part of the larger supercell's change that it has already gained.", "r²SCAN+rVV10": 1.23, "HSE06": 1.18, "DD-RSH-CAM": 1.32}, {"member": "GeO2 (P4_2/mnm)", "note": "It has no larger supercell.", "r²SCAN": 3.07, "HSE06": 2.81, "DD-RSH-CAM": 3.56}], "agreement": {"margin": 0.05, "all methods": {"on_each_member's_sign": {"agree": 8, "disagree": 0}, "on_each_pair's_order": {"agree": 24, "disagree": 0, "too_close_to_tell": 4}}, "DD-RSH-CAM against HSE06": {"on_each_member's_sign": {"agree": 8, "disagree": 0}, "on_each_pair's_order": {"agree": 24, "disagree": 0, "too_close_to_tell": 4}, "mean_difference": 0.09, "mean_absolute_difference_as_percent_of_the_mean_size": 14.4, "mean_absolute_difference_in_changes_between_members_as_percent_of_their_mean_size": 33.1}, "r²SCAN against HSE06": {"on_each_member's_sign": {"agree": 4, "disagree": 0}, "on_each_pair's_order": {"agree": 5, "disagree": 0, "too_close_to_tell": 1}, "mean_difference": 0.115, "mean_absolute_difference_as_percent_of_the_mean_size": 9.8, "mean_absolute_difference_in_changes_between_members_as_percent_of_their_mean_size": 9.1}, "r²SCAN+rVV10 against HSE06": {"on_each_member's_sign": {"agree": 4, "disagree": 0}, "on_each_pair's_order": {"agree": 5, "disagree": 0, "too_close_to_tell": 1}, "mean_difference": -0.015, "mean_absolute_difference_as_percent_of_the_mean_size": 5.2, "mean_absolute_difference_in_changes_between_members_as_percent_of_their_mean_size": 15.7}}}, {"quantity": "formation energy from the elements at 0 K, with the Fermi level in mid-gap, in eV", "methods_and_checks": ["The guest comes from its element at 0 K, and any atom that it replaces returns to its own, so no compound limits their chemical potentials. The Fermi level is in the middle of HSE06's gap, and each method has its own lowest charge there. The elements have r²SCAN's structures and magnetic orders in each method, but for weak moments and moves worth under 0.05 eV, and any change that r²SCAN found in a larger supercell is added in each. Unless it's noted otherwise, the r²SCAN and rev-vdW-DF2 values are VASP's, shifted by our DFT code's difference from it on single points in r²SCAN. The HSE06 value comes from the same code and supercells as its levels, with no dispersion forces. The rev-vdW-DF2 value comes from single points in VASP on r²SCAN's structures and spins, at each charge within 0.5 eV of the lowest in r²SCAN. HSE06's and rev-vdW-DF2's formation energies haven't been checked against measurements."], "members": [{"member": "Ge (Fd-3m)", "note": "HSE06's value rests on elemental Ir, and a hybrid is poorly suited to a metal with partly filled d bands.", "r²SCAN": 0.83, "HSE06": 0.92, "rev-vdW-DF2": 0.86}, {"member": "GeTe (R3m)", "note": "HSE06's value rests on elemental Ir, and a hybrid is poorly suited to a metal with partly filled d bands.", "r²SCAN+rVV10": 1.02, "HSE06": 0.67, "rev-vdW-DF2": 1.22}, {"member": "GeSi3 (P-4m2)", "note": "The charge in mid-gap is +1 in r²SCAN, 0 in HSE06, +1 in rev-vdW-DF2. HSE06's value rests on elemental Ir, and a hybrid is poorly suited to a metal with partly filled d bands.", "r²SCAN": 0.34, "HSE06": 0.48, "rev-vdW-DF2": 0.37}, {"member": "GeSi (F-43m)", "note": "HSE06's value rests on elemental Ir, and a hybrid is poorly suited to a metal with partly filled d bands.", "r²SCAN": 0.27, "HSE06": 0.39, "rev-vdW-DF2": 0.32}, {"member": "Ge4Se3S (P-1)", "note": "The charge in mid-gap is −1 in r²SCAN+rVV10, 0 in HSE06, −1 in rev-vdW-DF2. HSE06's value rests on elemental Ir, and a hybrid is poorly suited to a metal with partly filled d bands.", "r²SCAN+rVV10": 1.02, "HSE06": 0.68, "rev-vdW-DF2": 1.43}, {"member": "Ge4SeS3 (P-1)", "note": "HSE06's value rests on elemental Ir, and a hybrid is poorly suited to a metal with partly filled d bands.", "r²SCAN+rVV10": 0.89, "HSE06": 0.59, "rev-vdW-DF2": 1.31}, {"member": "GeSe2 (I-42d)", "note": "The charge in mid-gap is 0 in r²SCAN+rVV10, −1 in HSE06, 0 in rev-vdW-DF2. HSE06's value rests on elemental Ir, and a hybrid is poorly suited to a metal with partly filled d bands. HSE06 isn't given the part of the larger supercell's change that it has already gained.", "r²SCAN+rVV10": 1.94, "HSE06": 1.8, "rev-vdW-DF2": 1.83}, {"member": "GeO2 (P4_2/mnm)", "note": "The charge in mid-gap is 0 in r²SCAN, 0 in HSE06, +1 in rev-vdW-DF2. HSE06's value rests on elemental Ir, and a hybrid is poorly suited to a metal with partly filled d bands. The shift of VASP's values is 0.28 eV downwards. It has no larger supercell.", "r²SCAN": 3.29, "HSE06": 3.1, "rev-vdW-DF2": 3.36}], "agreement": {"margin": 0.1, "all methods": {"on_each_member's_sign": {"agree": 8, "disagree": 0}, "on_each_pair's_order": {"agree": 21, "disagree": 3, "too_close_to_tell": 4}}, "rev-vdW-DF2 against HSE06": {"on_each_member's_sign": {"agree": 8, "disagree": 0}, "on_each_pair's_order": {"agree": 21, "disagree": 3, "too_close_to_tell": 4}, "mean_difference": 0.259, "mean_absolute_difference_as_percent_of_the_mean_size": 29.5, "mean_absolute_difference_in_changes_between_members_as_percent_of_their_mean_size": 45.3}, "r²SCAN against HSE06": {"on_each_member's_sign": {"agree": 4, "disagree": 0}, "on_each_pair's_order": {"agree": 5, "disagree": 0, "too_close_to_tell": 1}, "mean_difference": -0.04, "mean_absolute_difference_as_percent_of_the_mean_size": 11.0, "mean_absolute_difference_in_changes_between_members_as_percent_of_their_mean_size": 11.9}, "r²SCAN+rVV10 against HSE06": {"on_each_member's_sign": {"agree": 4, "disagree": 0}, "on_each_pair's_order": {"agree": 3, "disagree": 0, "too_close_to_tell": 3}, "mean_difference": 0.282, "mean_absolute_difference_as_percent_of_the_mean_size": 30.2, "mean_absolute_difference_in_changes_between_members_as_percent_of_their_mean_size": 18.4}}}]}